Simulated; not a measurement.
{"formula": "Sn3TeS2", "space_group": "Immm", "property": "relaxed structure and formation energy", "method": {"name": "r²SCAN+rVV10", "program": "our DFT code"}, "notes": ["A learned potential took the relaxation's first steps, and DFT finished it. No distortion of lower symmetry was looked for, except any that an order of spins or orbitals brings, so the crystal may be unstable against one.", "The values with spin–orbit coupling rest on a further run, with no atom moved. All the others leave it out. In our tests on six compounds, our DFT code and VASP differed by 0.01 eV per atom on average in the coupling's effect on the formation energy.", "The hull is built from a list of measured and predicted phases of these elements, in the same method. Most of those were relaxed by a learned potential and then loosely by DFT, which in a few left the potential's cell as it was.", "A label such as Sn1 counts that element's sites, in the structure's order.", "The formation energy is relative to grey Sn, trigonal Te and orthorhombic S₈.", "Our list of phases has no other structure of this formula, so none was compared.", "Its two gaps alone don't show whether spin–orbit coupling has inverted the bands."], "caution": "Some of these results are doubtful; see the notes after them.", "structure": {"cell": {"a": 4.209, "b": 6.024, "c": 12.608}, "sites": [["Sn", "2a", 0, 0, 0], ["Sn", "4i", 0, 0, 0.317], ["Te", "2d", 0.5, 0, 0.5], ["S", "4j", 0.5, 0, 0.1614]], "relaxed_in": "r²SCAN+rVV10", "before_relaxation": {"source": "a calculated one from the Alexandria database", "space_group": "Immm", "cell": {"a": 4.25, "b": 6.099, "c": 12.768}, "sites": [["Sn", "2a", 0, 0, 0], ["Sn", "4i", 0, 0, 0.3168], ["Te", "2d", 0.5, 0, 0.5], ["S", "4j", 0.5, 0, 0.1624]]}}, "values": {"formation_energy_eV_per_atom": -0.336, "energy_above_hull_meV_per_atom": 107, "cohesive_energy_eV_per_atom": 3.51, "band_gap_eV": 0.0, "states_at_fermi_level_per_eV_per_atom": 0.03, "unenhanced_sommerfeld_coefficient_mJ_per_K2_per_mol_of_atoms": 0.07, "density_g_per_cm3": 5.69, "volume_Å3_per_atom": 26.64, "magnetic_order": "none", "formation_energy_with_spin_orbit_eV_per_atom": -0.324, "band_gap_with_spin_orbit_eV": 0.06, "dimensions_of_bonding": 3, "is_polar": false, "nearest_neighbours_Å": {"Sn–S": 2.88, "Sn–Te": 3.01}, "neighbours": {"Sn1": "4 S at 2.93 Å and 2 Te at 3.01 Å", "Sn2": "4 S (2 at 2.88 and 2 at 3.02 Å) and 2 Te at 3.12 Å [SnS₄Te₂ octahedron, angles 85 to 94°]", "Te": "6 Sn (2 at 3.01 and 4 at 3.12 Å)", "S": "6 Sn (2 at 2.88, 2 at 2.93 and 2 at 3.02 Å)"}, "shortest_distances_of_other_pairs_Å": {"Sn–Sn": 4.0}, "lowest_mixture_of_other_formulas": [{"formula": "SnS", "space_group": "Pnma", "share_of_atoms": 0.667, "formation_energy_eV_per_atom": -0.522, "structure_is_from": "the Materials Project"}, {"formula": "SnTe", "space_group": "Fm-3m", "share_of_atoms": 0.333, "formation_energy_eV_per_atom": -0.283, "structure_is_from": "the Materials Project"}], "energy_above_that_mixture_meV_per_atom": 107}, "notes_on_the_results": {"notes": ["The states at the Fermi level are averaged over about 0.1 eV. Its bands overlap so little that this average may be what gives it most of them, so they and the Sommerfeld coefficient are only rough.", "Through its 2 Te and 4 S, each Sn shares edges with 12 Sn, and corners with 6 Sn (Sn–S/Te–Sn 170 to 180°).", "No moments survive from a start with parallel spins.", "It has no gap, as the valence and conduction bands overlap, by at least 0.05 eV.", "Its bands, in r²SCAN+rVV10, touch or overlap only slightly, and that functional can close a real gap."], "on_the_method": {"known_error": "On compounds with a large volume per atom in our tests, it missed measured formation enthalpies by 0.06 eV per atom and volumes by 1.7% on average. Its competing phases and elements may have used any of our builds. Put on one zero, their energies agreed within 0.13 meV per atom in nine of ten, but about one magnetic run in fifty ended in another state."}}, "run_times": {"relaxation_and_ground_state": ["The learned potential PET-MAD, first guess at the structure, which DFT may not use (6 atoms): 10 s on 4 vCPUs (Intel Xeon).", "Our DFT code, r²SCAN+rVV10 single point (6 atoms, 72 k-points, spin-polarised): 9 s on 4 vCPUs (AMD EPYC).", "Our DFT code, r²SCAN+rVV10 relaxation (6 atoms, 135 k-points, 7 steps): 15 s on 4 vCPUs (AMD EPYC).", "Our DFT code, r²SCAN+rVV10 relaxation (6 atoms, 243 k-points, 6 steps): 9 s on 16 vCPUs (AMD EPYC).", "Our DFT code, r²SCAN+rVV10 single point with band energies, 4 runs (6 atoms, 135 k-points): from 7 s (bands at 15 k-points) to 15 s (bands at 138 k-points) on 4 vCPUs (AMD EPYC), summing to 44 s.", "Our DFT code, r²SCAN+rVV10 single point with band energies (6 atoms, 135 k-points, bands at 715 k-points): 9 s on 16 vCPUs (AMD EPYC).", "Our DFT code, r²SCAN+rVV10 single point with density of states (6 atoms, 135 k-points, 1,080-point k-mesh for the density of states): 10 s on 16 vCPUs (AMD EPYC).", "Our DFT code, r²SCAN+rVV10+SOC single point with density of states (6 atoms, 135 k-points, 1,080-point k-mesh for the density of states): 19 s on 16 vCPUs (AMD EPYC).", "Our DFT code, r²SCAN+rVV10+SOC single point with band energies, 2 runs (6 atoms, 135 k-points): 9 s (bands at 13 k-points) and 23 s (with a search for the band edges over many further k-points) on 16 vCPUs (AMD EPYC).", "Together these used 26 vCPU-minutes."]}}